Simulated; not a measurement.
{"formula": "Pd4AgAu4", "space_group": "I4/mmm", "property": "relaxed structure and formation energy", "method": {"name": "r²SCAN", "program": "dft", "known_error": "On alloys and other crystals with few anions or none in our tests, it missed measured formation enthalpies by 0.05 eV per atom and volumes by 1.5% on average. Its competing phases and elements may have used any of our builds. Put on one zero, their energies agreed within 0.13 meV per atom in nine of ten, but about one magnetic run in fifty ended in another state."}, "notes": ["A learned potential took the relaxation's first steps, and DFT finished it. No distortion of lower symmetry was looked for, except any that an order of spins or orbitals brings, so the crystal may be unstable against one.", "The values with spin–orbit coupling rest on a further run, with no atom moved. All the others leave it out.", "The hull is built from a list of measured and predicted phases of these elements, in the same method. Most of those were relaxed by a learned potential and then loosely by DFT, which in a few left the potential's cell as it was.", "In our tests the cohesive energies of 22 transition metals missed by 0.4 eV per atom on average, and a compound carries its elements' errors in proportion.", "The states at the Fermi level are averaged over about 0.1 eV.", "The formation energy is relative to fcc Pd (ferromagnetic in r²SCAN, unlike the real metal; the moments lower that metal by about 10 meV per Pd atom), fcc Ag and fcc Au.", "Our list of phases has no other structure of this formula, so none was compared."], "values": {"formation_energy_eV_per_atom": -0.102, "energy_above_hull_meV_per_atom": 13, "cohesive_energy_eV_per_atom": 3.76, "band_gap_eV": 0.0, "states_at_fermi_level_per_eV_per_atom": 0.46, "unenhanced_sommerfeld_coefficient_mJ_per_K2_per_mol_of_atoms": 1.08, "density_g_per_cm3": 14.99, "volume_Å3_per_atom": 16.26, "magnetic_order": "none", "formation_energy_with_spin_orbit_eV_per_atom": -0.109, "band_gap_with_spin_orbit_eV": 0.0, "states_at_fermi_level_with_spin_orbit_per_eV_per_atom": 0.47, "dimensions_of_bonding": 3, "is_polar": false, "nearest_neighbours_Å": {"Pd–Pd": 2.77, "Au–Au": 2.82, "Ag–Au": 2.86}, "neighbours": {"Pd": "5 Pd (1 at 2.77 and 4 at 2.82 Å), 6 Au (2 at 2.82 and 4 at 2.86 Å) and 1 Ag at 2.87 Å [cuboctahedron]", "Ag": "8 Au at 2.86 Å and 4 Pd at 2.87 Å [cuboctahedron]", "Au": "4 Au (2 at 2.82 and 2 at 2.86 Å), 6 Pd (2 at 2.82 and 4 at 2.86 Å) and 2 Ag at 2.86 Å [cuboctahedron]"}, "lowest_mixture_of_other_formulas": [{"formula": "Pd5Ag2Au4", "space_group": "P-1", "share_of_atoms": 0.407, "formation_energy_eV_per_atom": -0.114, "structure_is_from": "Alexandria"}, {"formula": "PdAu", "space_group": "I4_1/amd", "share_of_atoms": 0.37, "formation_energy_eV_per_atom": -0.111, "structure_is_from": "our own calculations"}, {"formula": "Pd2AgAu3", "space_group": "Fddd", "share_of_atoms": 0.222, "formation_energy_eV_per_atom": -0.126, "structure_is_from": "Alexandria"}], "energy_above_that_mixture_meV_per_atom": 13}, "structure": {"cell": {"a": 8.507, "c": 4.045}, "sites": [["Pd", "8i", 0.337, 0, 0], ["Ag", "2a", 0, 0, 0], ["Au", "8h", 0.3318, 0.3318, 0]], "relaxed_in": "r²SCAN", "before_relaxation": {"source": "a calculated one from the Alexandria database", "space_group": "I4/mmm", "cell": {"a": 8.626, "c": 4.055}, "sites": [["Pd", "8i", 0.3373, 0, 0], ["Ag", "2a", 0, 0, 0], ["Au", "8h", 0.3318, 0.3318, 0]]}}, "notes_on_the_results": {"notes": ["The relaxed crystal is itself among the listed phases, one from Alexandria.", "No lower state came from starting with parallel spins."]}, "run_times": {"relaxation_and_ground_state": ["The learned potential PET-MAD, first guess at the structure, which DFT may not use (9 atoms): 13 s on 4 vCPUs (AMD EPYC).", "r²SCAN single point, 5 runs (9 atoms): from 11 s (81 k-points, spin-polarised) to 21 s (648 k-points) on 4 vCPUs (AMD EPYC), summing to 81 s.", "r²SCAN relaxation, 2 runs (9 atoms, 5 steps): 11 s (320 k-points) and 11 s (648 k-points) on 16 vCPUs (AMD EPYC).", "r²SCAN single point with band energies (9 atoms, 320 k-points, bands at 150 k-points): 11 s on 16 vCPUs (AMD EPYC).", "r²SCAN single point with density of states (9 atoms, 192 k-points, 1,536-point k-mesh for the density of states): 22 s on 4 vCPUs (AMD EPYC).", "r²SCAN+SOC single point with density of states (9 atoms, 192 k-points, 1,536-point k-mesh for the density of states): 29 s on 16 vCPUs (AMD EPYC).", "Together these used 24 vCPU-minutes."]}}